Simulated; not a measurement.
{"property": "capture of carriers at a defect's level", "host": "α-quartz SiO₂", "formula": "SiO2", "space_group": "P3_221", "defect": "Ge on a site of Si next to Mg on a site of Si", "symbol": "Ge_Si–Mg_Si", "level": "(+1/0)", "series": ["Capture at the levels of Ge_Si–Mg_Si in α-quartz SiO₂", "Capture at the (+1/0) level of Ge_Si in α-quartz SiO₂, alone and with a neighbouring defect", "Capture at the (+1/0) level of Mg_Si in α-quartz SiO₂, alone and with a neighbouring defect"], "method": "Every value is calculated by DFT, and not measured, in our plane-wave PAW DFT code. Each is under its method's name: the screened hybrid HSE06; DD-r²SCAN, which is r²SCAN with a share of 1/ε∞ = 0.417 of unscreened exact exchange; the middle-range hybrid HISS; or plain r²SCAN, whose gap is too narrow. The cell has 144 sites, on r²SCAN's lattice, with one mean-value k-point and smooth cutoffs centred on 510 eV (HSE06 and HISS) and 540 eV (DD-r²SCAN and r²SCAN). Each charge's start came from a search of many sites, shapes and spins in r²SCAN and HSE06, on an earlier build. HSE06 relaxed those starts. To find two states that a downhill path joins, one charge's structure is then given the other charge and relaxed. Each method relaxed both states at those spins, and followed each along the line through the minima, with closed shells kept unpolarised. Lower electronic states were searched for at both minima's structures, and not at the other points. The points take a looser SCF tolerance than the default, which moved a test's energy by under 0.2 meV. Where the carrier leaves its orbital on the defect, the difference of the two curves is extended as a straight line. Levels have Kumagai and Oba's correction (Phys. Rev. B 89, 195205), and count from that method's own band edges. The ions beyond the cell are added, as a second vibration that a point charge displaces, to the relaxation energies, Huang–Rhys factors, light, barriers and cross-sections. Cross-sections follow Alkauskas, Yan and Van de Walle (Phys. Rev. B 90, 075202), on each method's anharmonic curves. All take HSE06's electron–phonon coupling with the bands within 26 meV of the edge, uncorrected for the cell's charge, and a point charge's Sommerfeld factor at HSE06's harmonic mean mass. That analysis is by our own code. There is no spin–orbit coupling, dispersion term, vibrational entropy or narrowing of the gap by vibrations.", "lab_check": {"result": "This kind missed most of the marks that were set before it was compared with measurements. Only its levels passed. The figures are HSE06's, mostly for Si, Ge and GaN, and no gate oxide or silicon nitride was checked.", "levels": "Passed in HSE06 and DD-r²SCAN, and missed in the other two. 55 of 57 were found, and missed by 0.13 eV on average (10% of the gap), and by up to 0.67. DD-r²SCAN's missed by 0.13, HISS's by 0.18 and r²SCAN's by 0.28. Differences within a host missed by 0.14 eV, which is 90% of their mean size, though those over 0.2 eV had the right sign in 93% of pairs. The only three in oxides (Ga₂O₃ and ZnO) were all about 0.4 eV too shallow (34 to 71% of their depth). HSE06's gaps of GaN and AlN are 8% too narrow, and the other hybrids' 5 to 16% too wide. Oxides' gaps may be further off.", "relaxation_energies": "Missed. 20 were too large by 0.17 eV on average (53% of the measured mean), as an offset and not a factor, and the other hybrids' were larger still. In GaN about 0.07 eV of that comes from how the measured ones are defined. Changes within a host were good to 28%, and those over 0.1 eV had the right sign in 96% of pairs. Ten phonon energies were 37% too low, largely as they leave out the ions beyond the cell.", "light": "Missed. All 16 energies were too low, by 0.45 eV on average (17%; DD-r²SCAN's missed by 12% and HISS's by 11%) and by up to 1.3 in ZnO, though changes over 0.2 eV within a host all had the right sign. Ten widths in GaN were within 11% on average, but their order was unreliable.", "cross_sections": "Missed badly. 30 of 44 got a value. The 16 that release under three times their relaxation energy were off by a median factor of 10, and by up to 10⁵. The other 14 were off by a median factor of about 6,000, and by up to 10¹⁰ or more, nearly all too low, as were all 7 at attractive centres.", "barriers": "Missed. The cross-sections' own had a value for only 11, which missed by 0.02 eV on average, or as much as their size. Of the 16 classical barriers on the curves, 8 were under 0.1 eV, and the rest were 0.12 to 2.3 eV. So a high barrier or a small cross-section here doesn't show that the real capture is slow."}, "known_error": "A random sample, of 69 levels of 25 defects, was repeated in HSE06 in a cell about twice as large, at one k-point. In gaps over 2 eV the levels moved by 0.3% of the gap on average, the relaxation energies by 1.5% of their mean and the barriers by 5% of theirs. In narrower gaps those were 1.3%, 7% and 27%, the last mostly in a few cases. Cross-sections typically moved under twofold, but at worst by over 10⁵ (in Ge). By the later, fuller set of those repeats, about one in nine distances between the minima, and one in seven Huang–Rhys factors, moved by 10% or more. Searching 26 crossings in all coordinates changed their barriers by about 20% of their mean, and lowered 5 by over 0.1 eV. In a small cell, VASP's HSE06 repeated 172 sums of the two relaxation energies to 0.3% of their mean in the wider gaps, and to 0.5% in the narrower. In one more it ended in another electronic state, and was 55% higher. A barrier that rests on an extended curve is rough. Searching 61 defects again, with three times the random moves, found a lower state at 7 of their 183 stable charges (4%).", "definitions": "Q is the mass-weighted distance along the straight line from the higher charge's minimum (x = 0) to the lower's (x = 1). A charge's relaxation energy is its energy at the other's structure above its own minimum. Its phonon energy is from the cell's curvature along Q about that minimum, and its Huang–Rhys factor counts the phonons in its relaxation. A barrier on the curves is the least classical energy at which the two states meet, with the carrier at its band's edge. Tunnelling or a crossing off the line can make a real activation energy far lower, and a repulsive centre's field adds to it. Marcus's is (released − λ)²/4λ, for the mean relaxation energy λ, where the two are within twofold. A capture is inverted if it releases more than the final charge's relaxation energy. Light's energies are vertical ones, between the level and that band's edge. They're given where they lie in the gap and both charges keep the carrier on the defect, and don't show that it glows. A width is at half height, for a Gaussian. It takes one vibration along the line for all those in the cell, and so is narrower than they would give wherever soft and stiff ones both take part. A cross-section is for direct capture by many phonons alone, into one final structure, and is the coefficient over √(3kT/m), with the density-of-states mass. It leaves out capture through excited or hydrogen-like states, other vibrations, Auger capture and light, so a real one can be far larger. The carrier is taken to be in its band, though many oxides trap holes by themselves. A host's atom between the sites, with an empty site beside it, has sometimes just swung aside by about 1 Å, with its bonds whole. A small v is a vacancy.", "notes_with_values_in_HSE06_unless_they_name_another_method": ["Some of these results are doubtful; see the notes after them."], "band_gap_eV": {"HSE06": 7.82, "DD-r²SCAN": 10.58, "HISS": 8.97, "r²SCAN": 6.61}, "level_above_valence_band_eV": {"HSE06": 1.36, "DD-r²SCAN": 3.14, "HISS": 2.01, "r²SCAN": 0.72}, "distance_between_the_minima_u½Å": {"HSE06": 5.59, "DD-r²SCAN": 3.84, "HISS": 3.68, "r²SCAN": 4.69}, "longest_move_of_an_atom_Å": {"HSE06": 0.57, "DD-r²SCAN": 0.51, "HISS": 0.47, "r²SCAN": 0.5}, "part_of_each_relaxation_energy_from_ions_beyond_the_cell_eV": 0.33, "states": [{"charge": 1, "net_spin_μB": 1, "structure_in_HSE06": "One Mg lies between the sites, with 5 O at 1.89 to 2.28 Å. One Ge lies 0.31 Å from a 4-fold site of Si, with 4 O at 1.71 to 1.82 Å. A 4-fold site of Si is empty, 1.75 Å from the Mg and 3.00 Å from the Ge. Those two atoms are 4.51 Å apart. Of the host's other atoms, these have drawn together: O–O from 2.65 to 1.45 Å.", "relaxation_is_a_rough_one_from_an_extended_curve_in": "r²SCAN", "relaxation_energy_eV": {"HSE06": 1.19, "DD-r²SCAN": 1.7, "HISS": 1.62, "r²SCAN": 0.91}, "phonon_energy_meV": {"HSE06": 21, "DD-r²SCAN": 30, "HISS": 30, "r²SCAN": 20}, "Huang_Rhys_factor": {"HSE06": 43.0, "DD-r²SCAN": 48.0, "HISS": 45.0, "r²SCAN": 32.0}}, {"charge": 0, "net_spin_μB": 0, "structure_in_HSE06": "One Mg lies between the sites, with 5 O at 1.81 to 2.43 Å. One Ge lies 0.30 Å from a 4-fold site of Si, with 4 O at 1.71 to 1.82 Å. A 4-fold site of Si is empty, 1.34 Å from the Mg and 2.95 Å from the Ge. Those two atoms are 4.21 Å apart. Of the host's other atoms, these have drawn together: O–O from 2.65 to 1.45 Å.", "relaxation_energy_eV": {"HSE06": 1.7, "DD-r²SCAN": 1.83, "HISS": 1.8, "r²SCAN": 1.32}, "phonon_energy_meV": {"HSE06": 18, "DD-r²SCAN": 32, "HISS": 33, "r²SCAN": 18}, "Huang_Rhys_factor": {"HSE06": 80.0, "DD-r²SCAN": 49.0, "HISS": 47.0, "r²SCAN": 58.0}}], "electron_capture": {"reaction": "Ge_Si–Mg_Si(+1) + e⁻ → Ge_Si–Mg_Si(0)", "centre": "attractive", "energy_released_eV": {"HSE06": 6.47, "DD-r²SCAN": 7.44, "HISS": 6.97, "r²SCAN": 5.89}, "barrier_on_the_curves_eV": {"HSE06": "over 2.5", "DD-r²SCAN": "over 2.5", "HISS": "over 2.5", "r²SCAN": "over 2.5"}, "Marcus's_barrier_eV": {"HSE06": "over 2.5", "DD-r²SCAN": "over 2.5", "HISS": "over 2.5", "r²SCAN": "over 2.5"}, "emitted_light_eV": {"HSE06": 4.77, "DD-r²SCAN": 5.61, "HISS": 5.17, "r²SCAN": 4.57}, "its_width_at_0_K_eV": {"HSE06": 0.64, "DD-r²SCAN": 0.67, "HISS": 0.67, "r²SCAN": 0.6}, "absorbed_light_that_frees_the_carrier_eV": {"HSE06": 7.66, "DD-r²SCAN": 9.14, "HISS": 8.58}, "doubts_on_the_cross_section": "In HSE06 the capture releases over three times its relaxation energy, where one vibration gives far too little, and other routes usually take over. The coupling along the line is very weak, as it is where symmetry forbids it, so other vibrations, or a band just past the edge, may carry the capture. An attractive centre often captures much faster through its hydrogen-like states.", "direct_multiphonon_cross_section_at_300_K_cm²": {"HSE06": "under 1e-24", "r²SCAN": "under 1e-24"}, "in_HSE06": {"coupling_eV_per_u½Å": 0.0013, "coupling_taken_at": "Ge_Si–Mg_Si(0)", "Sommerfeld_factor_at_300_K": 25.0}}, "hole_capture": {"reaction": "Ge_Si–Mg_Si(0) + h⁺ → Ge_Si–Mg_Si(+1)", "centre": "neutral", "energy_released_eV": {"HSE06": 1.36, "DD-r²SCAN": 3.14, "HISS": 2.01, "r²SCAN": 0.72}, "barrier_rests_on_an_extended_curve_in": "HSE06, DD-r²SCAN, HISS and r²SCAN", "barrier_on_the_curves_eV": {"HSE06": 0.01, "HISS": 0.04, "r²SCAN": 0.01}, "Marcus's_barrier_eV": {"HSE06": 0.0, "DD-r²SCAN": 0.27, "HISS": 0.01, "r²SCAN": 0.03}, "emitted_light_eV": {"HSE06": 0.16, "DD-r²SCAN": 1.44, "HISS": 0.39}, "its_width_at_0_K_eV": {"DD-r²SCAN": 0.65}, "absorbed_light_that_frees_the_carrier_eV": {"HSE06": 3.06, "DD-r²SCAN": 4.97, "HISS": 3.81, "r²SCAN": 2.04}, "no_cross_section": "No usable electron–phonon coupling was obtained."}, "agreement_between_methods": {"the_level_lies": {"in the gap's lower half": "HSE06, DD-r²SCAN, HISS and r²SCAN"}, "the_lower_barrier_on_the_curves_is": {"the hole's": "HSE06, DD-r²SCAN, HISS and r²SCAN"}, "the_electron's_capture_is": {"inverted": "HSE06, DD-r²SCAN, HISS and r²SCAN"}, "the_hole's_capture_is": {"inverted": "HSE06, DD-r²SCAN and HISS", "not inverted": "r²SCAN"}, "range_of_λ_among_the_hybrids_as_percent_of_its_mean": 19}, "atoms_in_HSE06": {"orbital_that_takes_the_carrier": "By Löwdin's projections at x = 0.4 and one k-point, which can make like atoms differ, it has 47% on O3 (mostly p) and 37% on O7 (mostly p), and 1% on the half of the atoms that is furthest from the defect.", "bonds_and_near_distances_that_change_most_Å_from_+1_to_0": ["O3–O7 2.50 → 3.24", "O9–Mg1 2.278 → 2.904", "O10–Mg1 2.514 → 3.029", "O1–Mg1 2.786 → 2.434", "O3–Mg1 1.953 → 1.852", "O7–Mg1 1.889 → 1.809", "O8–Mg1 2.169 → 2.247"], "columns": "atom | place at x = 0, in Å from the defect's middle | move to x = 1, in Å | moments at x = 0 and 1, in μB | Bader charges likewise", "nearest_atoms": ["Mg1 | -0.14 1.65 1.20 | -0.43 -0.32 -0.17 | 0.01 0.00 | 1.78 1.76", "Ge1 | 0.70 -1.92 -1.42 | -0.04 0.02 0.03 | 0.00 0.00 | 2.59 2.60", "O1 | 0.07 -0.78 -0.15 | -0.05 0.07 -0.03 | 0.00 0.00 | -0.56 -0.59", "O2 | 1.05 0.10 0.46 | -0.03 0.05 -0.02 | 0.00 0.00 | -0.94 -0.92", "O3 | -1.49 0.29 1.59 | 0.02 -0.30 0.34 | 0.50 0.00 | -1.22 -1.65", "O4 | 1.46 -1.30 -2.82 | 0.02 0.00 0.07 | 0.00 0.00 | -1.48 -1.49", "O5 | 1.89 -2.68 -0.45 | -0.10 0.03 0.10 | 0.00 0.00 | -1.49 -1.49", "O6 | -0.54 -2.96 -2.06 | 0.00 0.00 -0.01 | 0.00 0.00 | -1.47 -1.48", "O7 | -1.16 1.79 -0.38 | 0.06 0.24 -0.17 | 0.39 0.00 | -1.32 -1.66", "O8 | -1.16 2.91 2.65 | -0.06 -0.07 -0.08 | 0.00 0.00 | -1.69 -1.70", "O9 | 0.71 3.77 1.21 | 0.06 0.13 0.06 | 0.00 0.00 | -1.69 -1.68", "O10 | 1.83 1.16 2.68 | 0.07 -0.06 0.08 | 0.00 0.00 | -1.68 -1.67", "O11 | -3.17 1.30 3.27 | -0.07 -0.05 0.05 | 0.01 0.00 | -1.66 -1.67", "O12 | -1.12 2.94 -2.70 | -0.14 0.08 -0.25 | 0.03 0.00 | -1.66 -1.68"]}, "curves_in_HSE06": {"columns": "x | Q in u½Å | the cell's energy in eV above its own minimum, of Ge_Si–Mg_Si(+1) | of Ge_Si–Mg_Si(0). Brackets mark a point that the curve leaves out, as one charge's electrons are changing their state there or before it, and a dash one that wasn't obtained.", "points": ["-0.94 | -5.25 | 2.668 | 8.065", "-0.74 | -4.15 | 1.454 | 5.868", "-0.53 | -2.96 | 0.643 | 4.036", "-0.32 | -1.77 | 0.204 | 2.709", "0.00 | 0.00 | 0.000 | 1.369", "0.20 | 1.12 | 0.059 | 0.817", "0.40 | 2.24 | 0.207 | 0.435", "0.60 | 3.35 | 0.405 | 0.187", "0.80 | 4.47 | 0.626 | 0.046", "1.00 | 5.59 | 0.862 | 0.000", "1.35 | 7.55 | (1.330) | 0.151", "1.69 | 9.44 | (1.953) | 0.633", "2.00 | 11.15 | – | 1.418", "2.31 | 12.93 | – | 2.597"]}, "host_crystal": {"primitive_cell_Å": ["4.9192 0.0000 0.0000", "-2.4596 4.2602 0.0000", "0.0000 0.0000 5.4160"], "supercell_matrix": [[-2, 1, 0], [-2, -3, 0], [2, 1, 2]], "nearest_image_Å": 13, "means_over_directions_in_r²SCAN": {"optical_permittivity": 2.4, "static_permittivity": 4.5, "mean_longitudinal_optical_phonon_meV": 124}, "masses_of_one_band_and_valley_in_HSE06": {"electron": {"density_of_states": 0.49, "harmonic_mean": 0.49}, "hole": {"density_of_states": 4.2, "harmonic_mean": 3.0}}}, "notes_on_the_results": {"notes_with_values_in_HSE06_unless_they_name_another_method": ["In Ge_Si–Mg_Si(+1), Mg has left its site.", "This Ge_Si–Mg_Si(0) lies 0.03 eV above the lowest that was found at that charge. The level between the two charges' lowest states is at 1.33 eV from the valence band's edge.", "In Ge_Si–Mg_Si(0), Mg has left its site.", "In r²SCAN the search's lowest Ge_Si–Mg_Si(0) had a net spin of 2 μB, but that method's values here are at HSE06's spin.", "In DD-r²SCAN and HISS an atom ended over 0.25 Å from its start, so the values are for another structure than HSE06's.", "A level that involves a strongly relaxed state can depend on the cell. "]}, "run_times": ["HSE06 relaxation and search for lower electronic states in our DFT code, 3 runs (144 atoms): 17 to 27 s each on one H100.", "HSE06 in our DFT code: both charges' relaxations, the points of both curves, and the searches for lower electronic states (144 atoms): 159 s on one H100.", "HSE06 relaxation of the perfect supercell, and band edges in the primitive cell, in our DFT code (144 atoms): 15 s on one H200.", "HSE06 electron–phonon couplings with the band edges in our DFT code (144 atoms): 106 s on one H100.", "DD-r²SCAN in our DFT code: both charges' relaxations, the points of both curves, and the searches for lower electronic states (144 atoms): 242 s on one H100.", "DD-r²SCAN relaxation of the perfect supercell, and band edges in the primitive cell, in our DFT code (144 atoms): 14 s on one H200.", "HISS in our DFT code: both charges' relaxations, the points of both curves, and the searches for lower electronic states (144 atoms): 301 s on one H100.", "HISS relaxation of the perfect supercell, and band edges in the primitive cell, in our DFT code (144 atoms): 24 s on one H200.", "r²SCAN in our DFT code: both charges' relaxations, the points of both curves, and the searches for lower electronic states (144 atoms): 645 s on 32 vCPUs (AMD EPYC 9755).", "r²SCAN relaxation of the perfect supercell, and band edges in the primitive cell, in our DFT code (144 atoms): 10 s on 32 vCPUs (AMD EPYC)."]}